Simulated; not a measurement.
{"formula": "Fe3RuPt12", "space_group": "P4/mmm", "property": "altermagnetism and spin splitting", "method": {"name": "r²SCAN", "program": "dft", "known_error": "Its classing of a given order agreed with a second analysis for all 137 antiferromagnets in our tests, so it is as sure as the calculated order and structure."}, "notes": ["The values leave out spin–orbit coupling.", "The remaining notes are on the crystal's structure and ground state.", "r²SCAN puts the magnetic metals Cr, Fe and Co too low in energy beside many of their compounds, so one that has been made can seem unstable, most of all where that element is among its competing phases.", "The magnetic orders were compared without spin–orbit coupling, which is strong on Ru, and can change which is lowest.", "r²SCAN can give a metal moments that are too large, or that the real one lacks, and can choose the wrong order."], "values": {"is_altermagnet": false, "largest_spin_moment_within_a_sphere_μB": 3.6}, "structure": {"cell": {"a": 3.899, "c": 15.518}, "sites": [["Fe", "1a", 0, 0, 0], ["Fe", "2g", 0, 0, 0.2481], ["Ru", "1b", 0, 0, 0.5], ["Pt", "1c", 0.5, 0.5, 0], ["Pt", "1d", 0.5, 0.5, 0.5], ["Pt", "2h", 0.5, 0.5, 0.2483], ["Pt", "4i", 0, 0.5, 0.1242], ["Pt", "4i", 0, 0.5, 0.372]], "relaxed_in": "r²SCAN", "starting_structure": "a calculated one from the Alexandria database"}, "ground_state": {"method": "r²SCAN", "program": "dft", "energy_above_hull_meV_per_atom": 22, "magnetic_order": "antiferromagnetic"}, "notes_on_the_results": {"notes": ["In the calculated order, spins are parallel out to 3.85 Å, and opposed in all of the Fe1–Fe1 pairs at 3.90 Å and in all of the Fe2–Fe2 pairs at 3.90 Å. An element's sites are numbered as they come in the structure. The real crystal's pattern can be another.", "It isn't an altermagnet, since a translation takes one spin's atoms to the other's, which makes the two spins' bands the same at every k-point. None of the orders that were searched is one."]}}